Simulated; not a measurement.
{"series": "water at one passivated site (at H106, a dangling bond on Si, backed by two Si and one Ge (a centre of the Pb family)) in a stack of SiO₂ on strained Si₀.₇₅Ge₀.₂₅(001), by the passivant", "what_changes": "the passivant", "about": "These values are gathered from the members' own records, and the series may have further members that aren't given here. A pair of members is compared in the methods that have both. The methods disagree on it if two put it in opposite orders, each by more than any stated margin, and it's otherwise too close to tell if one is within that margin. Signs are counted likewise. A percentage is null where the mean size is within the margin. Agreement between methods doesn't show that they're right.", "quantities": [{"quantity": "the barrier from the start, in eV", "methods_and_checks": [{"for": ["Cl", "F"], "about": "Plane-wave PAW DFT, with waves that fade out about a cutoff of 510 eV and end at 561, the one k-point (¼, ¼, ¼) and 0.01 eV of Gaussian smearing. A learned potential proposed each route, and r²SCAN and HSE06 each relaxed its ends and its elastic band, unless a member's note says otherwise. The other hybrids are single points on HSE06's path, and the other functionals on r²SCAN's. Each member has its own lowest route, so the partner atoms can differ, as well as what the series changes. A route has a start and an end. Each is this route's own local minimum, with the reactants or the products side by side, and their lowest form can lie well under it. A site alone was relaxed once from the clean stack's structure, with no search for lower forms. Against 10 measured activation energies of H₂'s reaction with dangling bonds and of the H's loss, with zero-point terms, HSE06 was 0.35 eV off on average (16% of their size). That missed our marks, but beat predicting no change between like cases. The others' mean misses were: HISS 0.36 eV (17%), r²SCAN 0.39 eV (18%). At the Si and Ge of a channel, its barriers counted from H₂ in the gas were on average 0.33 eV too low (21%), and its energies to free an H atom 0.48 eV too high (18%). Some of the measured barriers count from H₂ dissolved in the oxide, which could move that first error by 0.1 eV (6%) either way. Those are all in Si, SiGe, SiC or SiO₂, and no other material's, passivant's or step's energy was checked. On SiO₂ on strained Si₀.₇₅Ge₀.₂₅(001): The disorder of so small a cell leaves a built-in field of about 0.5 V/nm in the film, in HSE06, which shifts its levels with depth. The alloy's order has two planes of pure Si and two of half Ge in turn, which a trend with depth will follow. The three planes beside interface 2 have no Ge."}, {"for": ["H"], "about": "Plane-wave PAW DFT, with waves that fade out about a cutoff of 510 eV and end at 561, the one k-point (¼, ¼, ¼) and 0.01 eV of Gaussian smearing. A learned potential proposed each route, and r²SCAN and HSE06 each relaxed its ends and its elastic band, unless a member's note says otherwise. The other hybrids are single points on HSE06's path, and the other functionals on r²SCAN's. Each member has its own lowest route, so the partner atoms can differ, as well as what the series changes. A route has a start and an end. Each is this route's own local minimum, with the reactants or the products side by side, and their lowest form can lie well under it. Against 10 measured activation energies of H₂'s reaction with dangling bonds and of the H's loss, with zero-point terms, HSE06 was 0.35 eV off on average (16% of their size). That missed our marks, but beat predicting no change between like cases. The others' mean misses were: HISS 0.36 eV (17%), r²SCAN 0.39 eV (18%). At the Si and Ge of a channel, its barriers counted from H₂ in the gas were on average 0.33 eV too low (21%), and its energies to free an H atom 0.48 eV too high (18%). Some of the measured barriers count from H₂ dissolved in the oxide, which could move that first error by 0.1 eV (6%) either way. Those are all in Si, SiGe, SiC or SiO₂, and no other material's, passivant's or step's energy was checked. On SiO₂ on strained Si₀.₇₅Ge₀.₂₅(001): The disorder of so small a cell leaves a built-in field of about 0.5 V/nm in the film, in HSE06, which shifts its levels with depth. The alloy's order has two planes of pure Si and two of half Ge in turn, which a trend with depth will follow. The three planes beside interface 2 have no Ge."}], "members": [{"member": "Cl", "HSE06": 0.66, "HISS": 0.72, "r²SCAN": 0.67, "r²SCAN+rVV10": 0.67, "RPBE": 0.63}, {"member": "F", "note": "In r²SCAN another route's start, with the reactants placed otherwise, lies 0.26 eV under this one's, so the barrier from there is that much higher.", "HSE06": 0.85, "HISS": 0.94, "r²SCAN": 0.89, "r²SCAN+rVV10": 0.88, "RPBE": 0.76}, {"member": "H", "note": "In HSE06 and r²SCAN the program warned that an end may lie above its minimum, which would make the barrier from it too low. In r²SCAN another route's start, with the reactants placed otherwise, lies 0.27 eV under this one's, so the barrier from there is that much higher.", "HSE06": 1.42, "HISS": 1.6, "r²SCAN": 1.39, "r²SCAN+rVV10": 1.39, "RPBE": 1.26}], "agreement": {"margin": 0.05, "all methods": {"on_each_member's_sign": {"agree": 3, "disagree": 0}, "on_each_pair's_order": {"agree": 3, "disagree": 0}}, "HISS against HSE06": {"on_each_member's_sign": {"agree": 3, "disagree": 0}, "on_each_pair's_order": {"agree": 3, "disagree": 0}, "mean_difference": 0.11, "mean_absolute_difference_as_percent_of_the_mean_size": 11.3, "mean_absolute_difference_in_changes_between_members_as_percent_of_their_mean_size": 15.8}, "r²SCAN against HSE06": {"on_each_member's_sign": {"agree": 3, "disagree": 0}, "on_each_pair's_order": {"agree": 3, "disagree": 0}, "mean_difference": 0.00667, "mean_absolute_difference_as_percent_of_the_mean_size": 2.7, "mean_absolute_difference_in_changes_between_members_as_percent_of_their_mean_size": 9.2}, "r²SCAN+rVV10 against HSE06": {"on_each_member's_sign": {"agree": 3, "disagree": 0}, "on_each_pair's_order": {"agree": 3, "disagree": 0}, "mean_difference": 0.00333, "mean_absolute_difference_as_percent_of_the_mean_size": 2.4, "mean_absolute_difference_in_changes_between_members_as_percent_of_their_mean_size": 7.9}, "RPBE against HSE06": {"on_each_member's_sign": {"agree": 3, "disagree": 0}, "on_each_pair's_order": {"agree": 3, "disagree": 0}, "mean_difference": -0.0933, "mean_absolute_difference_as_percent_of_the_mean_size": 9.6, "mean_absolute_difference_in_changes_between_members_as_percent_of_their_mean_size": 17.1}}}, {"quantity": "the reverse barrier, in eV", "methods_and_checks": [{"for": ["Cl", "F"], "about": "Plane-wave PAW DFT, with waves that fade out about a cutoff of 510 eV and end at 561, the one k-point (¼, ¼, ¼) and 0.01 eV of Gaussian smearing. A learned potential proposed each route, and r²SCAN and HSE06 each relaxed its ends and its elastic band, unless a member's note says otherwise. The other hybrids are single points on HSE06's path, and the other functionals on r²SCAN's. Each member has its own lowest route, so the partner atoms can differ, as well as what the series changes. A route has a start and an end. Each is this route's own local minimum, with the reactants or the products side by side, and their lowest form can lie well under it. A site alone was relaxed once from the clean stack's structure, with no search for lower forms. Against 10 measured activation energies of H₂'s reaction with dangling bonds and of the H's loss, with zero-point terms, HSE06 was 0.35 eV off on average (16% of their size). That missed our marks, but beat predicting no change between like cases. The others' mean misses were: HISS 0.36 eV (17%), r²SCAN 0.39 eV (18%). At the Si and Ge of a channel, its barriers counted from H₂ in the gas were on average 0.33 eV too low (21%), and its energies to free an H atom 0.48 eV too high (18%). Some of the measured barriers count from H₂ dissolved in the oxide, which could move that first error by 0.1 eV (6%) either way. Those are all in Si, SiGe, SiC or SiO₂, and no other material's, passivant's or step's energy was checked. On SiO₂ on strained Si₀.₇₅Ge₀.₂₅(001): The disorder of so small a cell leaves a built-in field of about 0.5 V/nm in the film, in HSE06, which shifts its levels with depth. The alloy's order has two planes of pure Si and two of half Ge in turn, which a trend with depth will follow. The three planes beside interface 2 have no Ge."}, {"for": ["H"], "about": "Plane-wave PAW DFT, with waves that fade out about a cutoff of 510 eV and end at 561, the one k-point (¼, ¼, ¼) and 0.01 eV of Gaussian smearing. A learned potential proposed each route, and r²SCAN and HSE06 each relaxed its ends and its elastic band, unless a member's note says otherwise. The other hybrids are single points on HSE06's path, and the other functionals on r²SCAN's. Each member has its own lowest route, so the partner atoms can differ, as well as what the series changes. A route has a start and an end. Each is this route's own local minimum, with the reactants or the products side by side, and their lowest form can lie well under it. Against 10 measured activation energies of H₂'s reaction with dangling bonds and of the H's loss, with zero-point terms, HSE06 was 0.35 eV off on average (16% of their size). That missed our marks, but beat predicting no change between like cases. The others' mean misses were: HISS 0.36 eV (17%), r²SCAN 0.39 eV (18%). At the Si and Ge of a channel, its barriers counted from H₂ in the gas were on average 0.33 eV too low (21%), and its energies to free an H atom 0.48 eV too high (18%). Some of the measured barriers count from H₂ dissolved in the oxide, which could move that first error by 0.1 eV (6%) either way. Those are all in Si, SiGe, SiC or SiO₂, and no other material's, passivant's or step's energy was checked. On SiO₂ on strained Si₀.₇₅Ge₀.₂₅(001): The disorder of so small a cell leaves a built-in field of about 0.5 V/nm in the film, in HSE06, which shifts its levels with depth. The alloy's order has two planes of pure Si and two of half Ge in turn, which a trend with depth will follow. The three planes beside interface 2 have no Ge."}], "members": [{"member": "Cl", "HSE06": 0.19, "HISS": 0.27, "r²SCAN": 0.2, "r²SCAN+rVV10": 0.18, "RPBE": 0.12}, {"member": "F", "note": "In r²SCAN another route's start, with the reactants placed otherwise, lies 0.26 eV under this one's, so the barrier from there is that much higher.", "HSE06": 0.96, "HISS": 1.05, "r²SCAN": 0.94, "r²SCAN+rVV10": 0.92, "RPBE": 0.83}, {"member": "H", "note": "In HSE06 and r²SCAN the program warned that an end may lie above its minimum, which would make the barrier from it too low. In r²SCAN another route's start, with the reactants placed otherwise, lies 0.27 eV under this one's, so the barrier from there is that much higher.", "HSE06": 1.79, "HISS": 1.97, "r²SCAN": 1.81, "r²SCAN+rVV10": 1.8, "RPBE": 1.72}], "agreement": {"margin": 0.05, "all methods": {"on_each_member's_sign": {"agree": 3, "disagree": 0}, "on_each_pair's_order": {"agree": 3, "disagree": 0}}, "HISS against HSE06": {"on_each_member's_sign": {"agree": 3, "disagree": 0}, "on_each_pair's_order": {"agree": 3, "disagree": 0}, "mean_difference": 0.117, "mean_absolute_difference_as_percent_of_the_mean_size": 11.9, "mean_absolute_difference_in_changes_between_members_as_percent_of_their_mean_size": 6.2}, "r²SCAN against HSE06": {"on_each_member's_sign": {"agree": 3, "disagree": 0}, "on_each_pair's_order": {"agree": 3, "disagree": 0}, "mean_difference": 0.00333, "mean_absolute_difference_as_percent_of_the_mean_size": 1.7, "mean_absolute_difference_in_changes_between_members_as_percent_of_their_mean_size": 2.5}, "r²SCAN+rVV10 against HSE06": {"on_each_member's_sign": {"agree": 3, "disagree": 0}, "on_each_pair's_order": {"agree": 3, "disagree": 0}, "mean_difference": -0.0133, "mean_absolute_difference_as_percent_of_the_mean_size": 2.0, "mean_absolute_difference_in_changes_between_members_as_percent_of_their_mean_size": 3.1}, "RPBE against HSE06": {"on_each_member's_sign": {"agree": 3, "disagree": 0}, "on_each_pair's_order": {"agree": 3, "disagree": 0}, "mean_difference": -0.09, "mean_absolute_difference_as_percent_of_the_mean_size": 9.2, "mean_absolute_difference_in_changes_between_members_as_percent_of_their_mean_size": 3.8}}}, {"quantity": "the reaction energy, in eV", "methods_and_checks": [{"for": ["Cl", "F"], "about": "Plane-wave PAW DFT, with waves that fade out about a cutoff of 510 eV and end at 561, the one k-point (¼, ¼, ¼) and 0.01 eV of Gaussian smearing. A learned potential proposed each route, and r²SCAN and HSE06 each relaxed its ends and its elastic band, unless a member's note says otherwise. The other hybrids are single points on HSE06's path, and the other functionals on r²SCAN's. Each member has its own lowest route, so the partner atoms can differ, as well as what the series changes. A route has a start and an end. Each is this route's own local minimum, with the reactants or the products side by side, and their lowest form can lie well under it. A site alone was relaxed once from the clean stack's structure, with no search for lower forms. Against 10 measured activation energies of H₂'s reaction with dangling bonds and of the H's loss, with zero-point terms, HSE06 was 0.35 eV off on average (16% of their size). That missed our marks, but beat predicting no change between like cases. The others' mean misses were: HISS 0.36 eV (17%), r²SCAN 0.39 eV (18%). At the Si and Ge of a channel, its barriers counted from H₂ in the gas were on average 0.33 eV too low (21%), and its energies to free an H atom 0.48 eV too high (18%). Some of the measured barriers count from H₂ dissolved in the oxide, which could move that first error by 0.1 eV (6%) either way. Those are all in Si, SiGe, SiC or SiO₂, and no other material's, passivant's or step's energy was checked. On SiO₂ on strained Si₀.₇₅Ge₀.₂₅(001): The disorder of so small a cell leaves a built-in field of about 0.5 V/nm in the film, in HSE06, which shifts its levels with depth. The alloy's order has two planes of pure Si and two of half Ge in turn, which a trend with depth will follow. The three planes beside interface 2 have no Ge."}, {"for": ["H"], "about": "Plane-wave PAW DFT, with waves that fade out about a cutoff of 510 eV and end at 561, the one k-point (¼, ¼, ¼) and 0.01 eV of Gaussian smearing. A learned potential proposed each route, and r²SCAN and HSE06 each relaxed its ends and its elastic band, unless a member's note says otherwise. The other hybrids are single points on HSE06's path, and the other functionals on r²SCAN's. Each member has its own lowest route, so the partner atoms can differ, as well as what the series changes. A route has a start and an end. Each is this route's own local minimum, with the reactants or the products side by side, and their lowest form can lie well under it. Against 10 measured activation energies of H₂'s reaction with dangling bonds and of the H's loss, with zero-point terms, HSE06 was 0.35 eV off on average (16% of their size). That missed our marks, but beat predicting no change between like cases. The others' mean misses were: HISS 0.36 eV (17%), r²SCAN 0.39 eV (18%). At the Si and Ge of a channel, its barriers counted from H₂ in the gas were on average 0.33 eV too low (21%), and its energies to free an H atom 0.48 eV too high (18%). Some of the measured barriers count from H₂ dissolved in the oxide, which could move that first error by 0.1 eV (6%) either way. Those are all in Si, SiGe, SiC or SiO₂, and no other material's, passivant's or step's energy was checked. On SiO₂ on strained Si₀.₇₅Ge₀.₂₅(001): The disorder of so small a cell leaves a built-in field of about 0.5 V/nm in the film, in HSE06, which shifts its levels with depth. The alloy's order has two planes of pure Si and two of half Ge in turn, which a trend with depth will follow. The three planes beside interface 2 have no Ge."}], "members": [{"member": "Cl", "HSE06": 0.47, "HISS": 0.45, "r²SCAN": 0.48, "r²SCAN+rVV10": 0.49, "RPBE": 0.51}, {"member": "F", "note": "In r²SCAN another route's start, with the reactants placed otherwise, lies 0.26 eV under this one's, so the barrier from there is that much higher.", "HSE06": -0.11, "HISS": -0.11, "r²SCAN": -0.05, "r²SCAN+rVV10": -0.04, "RPBE": -0.07}, {"member": "H", "note": "In HSE06 and r²SCAN the program warned that an end may lie above its minimum, which would make the barrier from it too low. In r²SCAN another route's start, with the reactants placed otherwise, lies 0.27 eV under this one's, so the barrier from there is that much higher.", "HSE06": -0.37, "HISS": -0.37, "r²SCAN": -0.42, "r²SCAN+rVV10": -0.41, "RPBE": -0.47}], "agreement": {"margin": 0.05, "all methods": {"on_each_member's_sign": {"agree": 2, "disagree": 0, "too_close_to_tell": 1}, "on_each_pair's_order": {"agree": 3, "disagree": 0}}, "HISS against HSE06": {"on_each_member's_sign": {"agree": 3, "disagree": 0}, "on_each_pair's_order": {"agree": 3, "disagree": 0}, "mean_difference": -0.00667, "mean_absolute_difference_as_percent_of_the_mean_size": 2.1, "mean_absolute_difference_in_changes_between_members_as_percent_of_their_mean_size": 2.4}, "r²SCAN against HSE06": {"on_each_member's_sign": {"agree": 2, "disagree": 0, "too_close_to_tell": 1}, "on_each_pair's_order": {"agree": 3, "disagree": 0}, "mean_difference": 0.00667, "mean_absolute_difference_as_percent_of_the_mean_size": 12.6, "mean_absolute_difference_in_changes_between_members_as_percent_of_their_mean_size": 13.1}, "r²SCAN+rVV10 against HSE06": {"on_each_member's_sign": {"agree": 2, "disagree": 0, "too_close_to_tell": 1}, "on_each_pair's_order": {"agree": 3, "disagree": 0}, "mean_difference": 0.0167, "mean_absolute_difference_as_percent_of_the_mean_size": 13.7, "mean_absolute_difference_in_changes_between_members_as_percent_of_their_mean_size": 13.1}, "RPBE against HSE06": {"on_each_member's_sign": {"agree": 3, "disagree": 0}, "on_each_pair's_order": {"agree": 3, "disagree": 0}, "mean_difference": -0.00667, "mean_absolute_difference_as_percent_of_the_mean_size": 18.9, "mean_absolute_difference_in_changes_between_members_as_percent_of_their_mean_size": 16.7}}}, {"quantity": "the top's height over the separated reactants, with the site neutral, any molecule in the gas and any carrier at the band edge of Si₀.₇₅Ge₀.₂₅, in eV", "methods_and_checks": [{"for": ["Cl", "F"], "about": "Plane-wave PAW DFT, with waves that fade out about a cutoff of 510 eV and end at 561, the one k-point (¼, ¼, ¼) and 0.01 eV of Gaussian smearing. A learned potential proposed each route, and r²SCAN and HSE06 each relaxed its ends and its elastic band, unless a member's note says otherwise. The other hybrids are single points on HSE06's path, and the other functionals on r²SCAN's. Each member has its own lowest route, so the partner atoms can differ, as well as what the series changes. A route has a start and an end. Each is this route's own local minimum, with the reactants or the products side by side, and their lowest form can lie well under it. A site alone was relaxed once from the clean stack's structure, with no search for lower forms. Against 10 measured activation energies of H₂'s reaction with dangling bonds and of the H's loss, with zero-point terms, HSE06 was 0.35 eV off on average (16% of their size). That missed our marks, but beat predicting no change between like cases. The others' mean misses were: HISS 0.36 eV (17%), r²SCAN 0.39 eV (18%). At the Si and Ge of a channel, its barriers counted from H₂ in the gas were on average 0.33 eV too low (21%), and its energies to free an H atom 0.48 eV too high (18%). Some of the measured barriers count from H₂ dissolved in the oxide, which could move that first error by 0.1 eV (6%) either way. Those are all in Si, SiGe, SiC or SiO₂, and no other material's, passivant's or step's energy was checked. On SiO₂ on strained Si₀.₇₅Ge₀.₂₅(001): The disorder of so small a cell leaves a built-in field of about 0.5 V/nm in the film, in HSE06, which shifts its levels with depth. The alloy's order has two planes of pure Si and two of half Ge in turn, which a trend with depth will follow. The three planes beside interface 2 have no Ge."}, {"for": ["H"], "about": "Plane-wave PAW DFT, with waves that fade out about a cutoff of 510 eV and end at 561, the one k-point (¼, ¼, ¼) and 0.01 eV of Gaussian smearing. A learned potential proposed each route, and r²SCAN and HSE06 each relaxed its ends and its elastic band, unless a member's note says otherwise. The other hybrids are single points on HSE06's path, and the other functionals on r²SCAN's. Each member has its own lowest route, so the partner atoms can differ, as well as what the series changes. A route has a start and an end. Each is this route's own local minimum, with the reactants or the products side by side, and their lowest form can lie well under it. Against 10 measured activation energies of H₂'s reaction with dangling bonds and of the H's loss, with zero-point terms, HSE06 was 0.35 eV off on average (16% of their size). That missed our marks, but beat predicting no change between like cases. The others' mean misses were: HISS 0.36 eV (17%), r²SCAN 0.39 eV (18%). At the Si and Ge of a channel, its barriers counted from H₂ in the gas were on average 0.33 eV too low (21%), and its energies to free an H atom 0.48 eV too high (18%). Some of the measured barriers count from H₂ dissolved in the oxide, which could move that first error by 0.1 eV (6%) either way. Those are all in Si, SiGe, SiC or SiO₂, and no other material's, passivant's or step's energy was checked. On SiO₂ on strained Si₀.₇₅Ge₀.₂₅(001): The disorder of so small a cell leaves a built-in field of about 0.5 V/nm in the film, in HSE06, which shifts its levels with depth. The alloy's order has two planes of pure Si and two of half Ge in turn, which a trend with depth will follow. The three planes beside interface 2 have no Ge."}], "members": [{"member": "Cl", "HSE06": 1.0, "HISS": 1.0, "r²SCAN": 0.76, "r²SCAN+rVV10": 0.53, "RPBE": 1.47}, {"member": "F", "note": "In r²SCAN another route's start, with the reactants placed otherwise, lies 0.26 eV under this one's, so the barrier from there is that much higher.", "HSE06": 1.08, "HISS": 1.11, "r²SCAN": 0.86, "r²SCAN+rVV10": 0.64, "RPBE": 1.44}, {"member": "H", "note": "In HSE06 and r²SCAN the program warned that an end may lie above its minimum, which would make the barrier from it too low. In r²SCAN another route's start, with the reactants placed otherwise, lies 0.27 eV under this one's, so the barrier from there is that much higher.", "HSE06": 1.65, "HISS": 1.77, "r²SCAN": 1.38, "r²SCAN+rVV10": 1.17, "RPBE": 1.93}], "agreement": {"margin": 0.05, "all methods": {"on_each_member's_sign": {"agree": 3, "disagree": 0}, "on_each_pair's_order": {"agree": 2, "disagree": 0, "too_close_to_tell": 1}}, "HISS against HSE06": {"on_each_member's_sign": {"agree": 3, "disagree": 0}, "on_each_pair's_order": {"agree": 3, "disagree": 0}, "mean_difference": 0.05, "mean_absolute_difference_as_percent_of_the_mean_size": 4.0, "mean_absolute_difference_in_changes_between_members_as_percent_of_their_mean_size": 18.5}, "r²SCAN against HSE06": {"on_each_member's_sign": {"agree": 3, "disagree": 0}, "on_each_pair's_order": {"agree": 3, "disagree": 0}, "mean_difference": -0.243, "mean_absolute_difference_as_percent_of_the_mean_size": 19.6, "mean_absolute_difference_in_changes_between_members_as_percent_of_their_mean_size": 7.7}, "r²SCAN+rVV10 against HSE06": {"on_each_member's_sign": {"agree": 3, "disagree": 0}, "on_each_pair's_order": {"agree": 3, "disagree": 0}, "mean_difference": -0.463, "mean_absolute_difference_as_percent_of_the_mean_size": 37.3, "mean_absolute_difference_in_changes_between_members_as_percent_of_their_mean_size": 6.2}, "RPBE against HSE06": {"on_each_member's_sign": {"agree": 3, "disagree": 0}, "on_each_pair's_order": {"agree": 2, "disagree": 0, "too_close_to_tell": 1}, "mean_difference": 0.37, "mean_absolute_difference_as_percent_of_the_mean_size": 29.8, "mean_absolute_difference_in_changes_between_members_as_percent_of_their_mean_size": 29.2}}}]}